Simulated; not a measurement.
{"formula": "Tl6TeO6", "space_group": "R-3", "property": "spin–orbit splittings at the band edges", "method": {"name": "r²SCAN with spin–orbit coupling", "program": "dft", "known_error": "In our tests on 11 semiconductors with no atom heavier than tellurium, r²SCAN's split-off energies were typically 5% under the measured ones (in Carrier and Wei, arXiv:cond-mat/0403409), while its gaps are usually too narrow, and its spin splittings have had only one test against measurement (Sakano et al., arXiv:1205.3005)."}, "notes": ["The bands, and so the gap, were made self-consistent with spin–orbit coupling, with no atom moved.", "The crystal has an inversion, which with time reversal keeps every level twofold, so no band's spins are split.", "Coordinates of k are in the reciprocal axes of the conventional cell.", "The remaining notes are on the crystal's structure and ground state.", "The gap in r²SCAN is typically 20 to 30% too narrow, by our tests."], "caution": "The crystal's structure or ground state is in some doubt; see the notes after the results.", "structure": {"cell": {"a": 9.647, "c": 9.426}, "sites": [["Tl", "18f", 0.0507, 0.2364, 0.6707], ["Te", "3a", 0, 0, 0], ["O", "18f", 0.1657, 0.1654, 0.8809]], "relaxed_in": "r²SCAN", "starting_structure": "a calculated one from the Materials Project"}, "values": {"r²SCAN_gap_without_the_coupling_eV": 2.13, "r²SCAN_gap_with_the_coupling_eV": 2.04, "valence_top_at": "near k = (0.15, 0.1, 0.54)", "conduction_bottom_at": "near k = (0.4, −0.02, 0.48)", "valence_spin_splitting_meV": 0, "valence_spin_splitting_coefficient_α_eV_Å": 0, "conduction_spin_splitting_meV": 0, "conduction_spin_splitting_coefficient_α_eV_Å": 0}, "ground_state": {"method": "r²SCAN", "program": "dft", "energy_above_hull_meV_per_atom": 0, "magnetic_order": "none"}, "notes_on_the_results": {"notes": ["Without the coupling, neither edge is a threefold level that lies clear of the other bands, so no split-off energy is given.", "The remaining notes are on the crystal's structure and ground state.", "The crystal's relaxation moved far from the starting structure."]}, "run_times": {"this_property": ["r²SCAN+SOC single point with band energies (13 atoms, 54 k-points, with a search for the band edges over many further k-points): 12 s on 16 vCPUs (AMD EPYC)."]}}